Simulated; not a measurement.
{"formula": "CsScVF6", "space_group": "Imma", "property": "Bader charges", "method": {"name": "r²SCAN+U (U = 1 eV on V), with Bader's analysis of the density", "program": "our DFT code", "known_error": "In our tests on over 100 crystals, our DFT code's and VASP's mean charges of an element differed by 0.01 e in the median, and by about 0.3 e at most, in perchlorates, where our DFT code's match a calculation with all the electrons."}, "notes": ["A Bader charge is not an oxidation state: in a salt it's usually smaller, and in an alloy it also counts how the atoms share the space.", "Our own script averages the atoms' charges, and gives any maximum of the density on a bond between two like atoms of a non-metal or metalloid to those atoms.", "The remaining notes are on the crystal's structure and ground state.", "In our tests on five chlorides and bromides, the gap in r²SCAN with a U was up to 1.5 eV too narrow. We have tested no fluoride, whose gap may be several eV too narrow.", "r²SCAN+U can choose the wrong magnetic order, or give one to a crystal that really has none."], "caution": "The crystal's structure or ground state is in some doubt; see the notes after the results.", "values": {"mean_charges_e": {"Cs": 0.95, "Sc": 2.24, "V": 1.64, "F": -0.8}, "mean_basin_volumes_Å3": {"Cs": 40.2, "Sc": 8.0, "V": 10.4, "F": 15.9}}, "structure": {"cell": {"a": 7.518, "b": 7.682, "c": 10.724}, "sites": [["Cs", "4e", 0, 0.25, 0.6092], ["Sc", "4a", 0, 0, 0], ["V", "4c", 0.25, 0.25, 0.25], ["F", "4e", 0, 0.25, 0.3277], ["F", "4e", 0, 0.25, 0.9364], ["F", "16j", 0.1918, 0.0521, 0.1233]], "relaxed_in": "r²SCAN+U (U = 1 eV on V)", "starting_structure": "a calculated one from the Alexandria database"}, "ground_state": {"method": "r²SCAN+U", "program": "our DFT code", "energy_above_hull_meV_per_atom": 0, "magnetic_order": "ferromagnetic", "kind_of_order_is_decided_in_this_method": false}, "notes_on_the_results": {"notes": ["The remaining notes are on the crystal's structure and ground state.", "The lowest calculated mixture of competing phases rests on the fitted energy of V, with which that metal's compounds are usually off by 0.1 eV for each of its atoms, and seldom by over 0.3. Alloys and other metal-rich compounds of V are left out in r²SCAN+U, and one of them might lower the mixture.", "The magnetic order is undecided, since the lowest states are too close to rank with confidence."]}, "run_times": {"this_property": ["Our DFT code, r²SCAN+U single point with Bader charges (18 atoms, 128 k-points, spin-polarised): 53 s on 16 vCPUs (Intel Xeon)."]}}